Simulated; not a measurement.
{"formula": "KMn2O(HPO4)(PO4)", "space_group": "P2_1/m", "property": "magnetic ground state among collinear orders", "method": {"name": "r²SCAN+U (U = 1.7 eV on Mn)", "program": "dft", "known_error": "On oxides and halides with a U in our tests, it told rightly whether a magnet has a net moment or is an antiferromagnet in 158 of 184, missed measured ordered moments by 0.3 μB on average, and gave an order to 10 of 11 that really have none. Its competing phases and elements may have used one too. Put on one zero, their energies agreed within 0.13 meV per atom in nine of ten, but about one magnetic run in fifty ended in another state."}, "notes": ["The moments are spins alone, and a site's is that within a sphere whose radius is about 0.4 of its atom's shortest bond.", "A label such as Mn1 counts that element's sites, in the structure's order.", "In our tests on oxides, the gap in r²SCAN with a U missed measured ones by 0.5 eV on average, and was about as often too wide as too narrow."], "caution": "Some of these results are doubtful; see the notes after them.", "values": {"magnetic_order": "ferromagnetic", "kind_of_order_is_decided_in_this_method": true, "net_moment_μB_per_formula_unit": 8.0, "magnetisation_T": 0.51, "site_moments_μB": {"Mn1": 3.4, "Mn2": 3.38, "O5": -0.08, "O6": 0.07}, "list_of_orders": [{"order": "parallel spins", "energy_meV_per_magnetic_atom": 0}, {"order": "spins opposed in none of the Mn1–Mn2 pairs at 3.14 Å, all of the Mn2–Mn2 pairs at 5.03 Å and none of the Mn1–Mn2 pairs at 6.04 Å", "energy_meV_per_magnetic_atom": 1.5}, {"order": "spins opposed in none of the Mn1–Mn2 pairs at 3.14 Å, none of the Mn2–Mn2 pairs at 5.03 Å and all of the Mn1–Mn2 pairs at 6.04 Å", "energy_meV_per_magnetic_atom": 2.5}, {"order": "spins opposed in all of the Mn1–Mn2 pairs at 3.14 Å, all of the Mn2–Mn2 pairs at 5.03 Å and none of the Mn1–Mn2 pairs at 6.04 Å", "energy_meV_per_magnetic_atom": 32}]}, "structure": {"cell": {"a": 6.253, "b": 6.911, "c": 8.85, "beta": 107.56}, "sites": [["K", "2e", 0.4472, 0.25, 0.8287], ["Mn", "2a", 0, 0, 0], ["Mn", "2e", 0.9627, 0.25, 0.2871], ["H", "2e", 0.5799, 0.25, 0.4941], ["P", "2e", 0.3895, 0.25, 0.1904], ["P", "2e", 0.9324, 0.25, 0.6543], ["O", "2e", 0.0196, 0.25, 0.5114], ["O", "2e", 0.2877, 0.25, 0.3285], ["O", "2e", 0.6433, 0.25, 0.2629], ["O", "2e", 0.6672, 0.25, 0.6059], ["O", "2e", 0.9179, 0.25, 0.0624], ["O", "4f", 0.0165, 0.0709, 0.7566], ["O", "4f", 0.3153, 0.0685, 0.0852]], "relaxed_in": "r²SCAN+U (U = 1.7 eV on Mn)", "starting_structure": "a measured one from the Crystallography Open Database"}, "ground_state": {"method": "r²SCAN+U", "program": "dft", "energy_above_hull_meV_per_atom": 0}, "notes_on_the_results": {"notes": ["By their coarse meshes of k-points, the list's energies can be several meV off.", "This is the lowest state found from 15 collinear starts. The list's distances and energies, per Mn, are from rougher runs with fewer k-points, on the structure relaxed from parallel spins. With the full k-points, and relaxed only where that promised a gain, the best other state lies 1.5 meV per Mn higher. The list leaves out further states, from +4.0 up.", "The electrons with a U may settle in several states, and this is the lowest that a search found in this cell."]}}